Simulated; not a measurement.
{"formula": "Ag5Au3", "space_group": "Cmmm", "property": "plasma frequency and Fermi velocity", "method": {"name": "r²SCAN", "program": "The DFT code and BoltzTraP2 26.3.1", "known_error": "In our tests on 28 metals, its plasma frequencies missed the measured ones by 13% in the median and were mostly too high, most of all in the magnets Fe and FeSn, at 1.7 and 2.6 times the measured."}, "notes": ["BoltzTraP2 interpolated the bands from 12166 irreducible k-points. The sums over the Fermi surface are at 300 K, without spin–orbit coupling. The plasma frequency is Drude's, unscreened. All electrons are taken to have one mean free path λ, which isn't calculated. Correlations that make electrons heavier are left out."], "caution": "Some of these results are doubtful; see the notes after them.", "values": {"plasma_frequency_eV": 8.07, "rms_fermi_velocity_1e5_m_per_s": 13.0, "resistivity_times_mean_free_path_1e-16_ohm_m2": 10.2, "lowest_plasma_frequency_eV": 7.91, "highest_plasma_frequency_eV": 8.3, "resistivity_times_mean_free_path_along_best_axis_1e-16_ohm_m2": 9.63, "resistivity_times_mean_free_path_along_worst_axis_1e-16_ohm_m2": 10.6}, "structure": {"cell": {"a": 8.179, "b": 8.259, "c": 4.112}, "sites": [["Ag", "2a", 0, 0, 0], ["Ag", "4e", 0.25, 0.25, 0], ["Ag", "4j", 0, 0.249, 0.5], ["Au", "2b", 0.5, 0, 0], ["Au", "4h", 0.2498, 0, 0.5]], "relaxed_in": "r²SCAN", "starting_structure": "a calculated one from the Alexandria database"}, "ground_state": {"method": "r²SCAN", "program": "dft", "energy_above_hull_meV_per_atom": 3, "magnetic_order": "none"}, "notes_on_the_results": {"notes": ["The plasma frequency is 8.30 eV along a, 8.01 along b and 7.91 along c, with a root mean square of 8.07. On their own k-mesh, these sums have 0.26 states per eV and atom at the Fermi level.", "The resistivity times λ is 9.63 × 10⁻¹⁶ Ω m² along a, 10.4 along c and 10.6 along b, with a harmonic mean of 10.2.", "These figures aren't quite converged: between the two densest k-meshes that were used, the lowest, the middle and the highest plasma frequency differ by 0.45, 0.21 and 0.22 eV, and their root mean square by 4%."]}, "run_times": {"this_property": ["r²SCAN single point with band energies (8 atoms, 300 k-points, bands at 97 k-points): 25 s on 4 vCPUs (AMD EPYC).", "r²SCAN single point with band energies, 28 runs (8 atoms, 300 k-points): from 10 s (bands at 240 k-points) to 19 s (bands at 869 k-points) on 16 vCPUs (AMD EPYC), summing to 7.6 min.", "BoltzTraP2, band interpolation and Boltzmann transport, 4 runs (8 atoms, 6 bands): from 12 s (625 irreducible k-points) to 32 s (1,655 irreducible k-points) on 4 vCPUs (AMD EPYC), summing to 76 s.", "BoltzTraP2, band interpolation and Boltzmann transport, 2 runs (8 atoms, 6 bands): 89 s (4,368 irreducible k-points) and 14 min (12,166 irreducible k-points) on 32 vCPUs.", "Together these used 11 vCPU-hours."]}}